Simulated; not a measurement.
{"formula": "Na2HgZnF8", "space_group": "P-1", "property": "effective masses", "method": {"name": "r²SCAN without spin–orbit coupling or phonons, as the bare bands' conductivity masses, averaged over each edge's carriers at 300 K", "program": "The DFT code and BoltzTraP2 26.3.1"}, "notes": ["A carrier's mass is the harmonic mean over directions.", "The distance to the next band is the least at one k-point, among the states within 0.1 eV of the edge.", "Spin–orbit coupling on its heavy atoms can change the masses markedly.", "The moments are held in their order, which a real crystal may have lost at 300 K. Another order, even of nearly the same energy, can halve or double a heavy mass.", "Values are capped at 50 mₑ. A heavier mass is only rough, and the interpolation's noise can make it far too light.", "The remaining notes are on the crystal's structure and ground state.", "r²SCAN can choose the wrong magnetic order, or give one to a crystal that really has none."], "caution": "Some of these results are doubtful; see the notes after them.", "values": {"electron_mass_mₑ": 37, "electron_masses_by_direction_mₑ": {"at 13° from [10−1]": 18, "at 21° from a": "over 50", "at 3° from the normal to the ac plane": "over 50"}, "electron_density_of_states_mass_mₑ": 17, "effective_density_of_conduction_states_at_300_K_per_cm3": 1.7e+21, "distance_to_the_next_conduction_band_of_its_spin_eV": 0.63, "hole_mass_mₑ": 14, "hole_masses_by_direction_mₑ": {"at 3° from [1−10]": 5.1, "at 5° from [11−1]": "over 50", "at 2° from [111]": "over 50"}, "hole_density_of_states_mass_mₑ": 19, "effective_density_of_valence_states_at_300_K_per_cm3": 2.1e+21, "distance_to_the_next_valence_band_of_its_spin_eV": 0.63}, "structure": {"cell": {"a": 4.903, "b": 4.956, "c": 6.901, "alpha": 85.94, "beta": 86.52, "gamma": 86.52}, "sites": [["Na", "2i", 0.5028, 0.4985, 0.264], ["Hg", "1a", 0, 0, 0], ["Zn", "1b", 0, 0, 0.5], ["F", "2i", 0.1683, 0.2034, 0.2949], ["F", "2i", 0.1689, 0.1892, 0.7449], ["F", "2i", 0.2894, 0.7463, 0.4949], ["F", "2i", 0.3148, 0.7131, 0.9985]], "relaxed_in": "r²SCAN", "starting_structure": "a calculated one from the Alexandria database"}, "ground_state": {"method": "r²SCAN", "program": "dft", "energy_above_hull_meV_per_atom": 32, "magnetic_order": "antiferromagnetic"}, "notes_on_the_results": {"notes": ["Electrons: 18.5 mₑ at 13° from [10−1], 57 at 21° from a and 110 at 3° from the normal to the ac plane, with a harmonic mean of 37.1. Their density-of-states mass, with all bands and valleys, is 16.9 mₑ. At the edge's own wavevector, the next band of its spin lies 0.68 eV higher. Among the states within 0.1 eV of the edge, that vertical distance falls to about 0.63 eV.", "Holes: 5.10 mₑ at 3° from [1−10], 81 at 5° from [11−1] and 440 at 2° from [111], with a harmonic mean of 14.2. Their density-of-states mass, with all bands and valleys, is 19.1 mₑ. At the edge's own wavevector, the next band of its spin lies 0.73 eV lower. Among the states within 0.1 eV of the edge, that vertical distance falls to about 0.63 eV.", "The gap of these bands, 0.35 eV, is well under HSE06's, 1.55, so their edges may be other states than the real ones, or have other shapes.", "The magnetic cell is twice as large as the crystal's primitive cell. That folds the bands, so the next band can be the same one, brought from another wavevector.", "The remaining notes are on the crystal's structure and ground state.", "In r²SCAN, a gap as narrow as this crystal's is often half the real one, or less."], "on_the_method": {"known_error": "We have no test on magnets or on bands as narrow as its electrons' and holes', whose masses depend strongly on the functional, and whose real carriers often hop as small polarons."}}, "run_times": {"this_property": ["r²SCAN single point with band energies, 5 runs (24 atoms, 288 k-points, spin-polarised): from 56 s (bands at 1 k-point) to 1.9 min (bands at 320 k-points) on 16 vCPUs (Intel Xeon), summing to 7.5 min.", "BoltzTraP2, band interpolation and Boltzmann transport (24 atoms, 4 bands, 354 irreducible k-points): 3 s on 4 vCPUs (AMD EPYC).", "Together these used 2.0 vCPU-hours."]}}